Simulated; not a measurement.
{"formula": "LiTiO(AsO4)", "space_group": "Pnma", "property": "relaxed structure and formation energy", "method": {"name": "r²SCAN", "program": "dft", "known_error": "On oxides and halides in our tests, it missed measured formation enthalpies by 0.07 eV per atom and volumes by 1% on average. Its competing phases and elements may have used any of our builds. Put on one zero, their energies agreed within 0.13 meV per atom in nine of ten, but about one magnetic run in fifty ended in another state."}, "notes": ["A learned potential took the relaxation's first steps, and DFT finished it. No distortion of lower symmetry was looked for, except any that an order of spins or orbitals brings, so the crystal may be unstable against one.", "The hull is built from a list of measured and predicted phases of these elements, in the same method. Most of those were relaxed by a learned potential and then loosely by DFT, which in a few left the potential's cell as it was.", "In our tests the cohesive energies of 22 transition metals missed by 0.4 eV per atom on average, and a compound carries its elements' errors in proportion.", "A label such as O1 counts that element's sites, in the structure's order.", "The formation energy is relative to bcc Li, ω-Ti (lower in r²SCAN than its usual form), black As (not its usual form) and O₂ molecules.", "Our list of phases has no other structure of this formula, so none was compared.", "In a wide-gap oxide of Ti, V, Nb, Ta, Mo or W, the gap in r²SCAN is typically 0 to 15% below the measured edge of absorption, by our tests."], "values": {"formation_energy_eV_per_atom": -2.339, "energy_above_hull_meV_per_atom": 0, "cohesive_energy_eV_per_atom": 5.26, "band_gap_eV": 3.83, "gap_is_direct": false, "least_direct_gap_eV": 3.92, "density_g_per_cm3": 3.78, "volume_Å3_per_atom": 11.53, "magnetic_order": "none", "dimensions_of_bonding": 3, "is_polar": false, "nearest_neighbours_Å": {"As–O": 1.68, "Ti–O": 1.71, "Li–O": 2.02}, "neighbours": {"Li": "6 O (2 at 2.02, 2 at 2.17 and 2 at 2.23 Å) [LiO₆ octahedron, uneven bonds, angles 72 to 108°]", "Ti": "6 O at 1.71 to 2.25 Å [TiO₆ octahedron, uneven bonds, angles 74 to 100°]", "As": "4 O (3 at 1.68 and 1 at 1.69 Å) [AsO₄ tetrahedron, angles 107 to 113°]", "O1": "1 As at 1.68 Å and 1 Ti at 1.91 Å (As–O–Ti 146°)", "O2": "1 As at 1.69 Å, 1 Ti at 2.07 Å and 2 Li at 2.17 Å", "O3": "2 Ti at 1.71 and 2.25 Å and 2 Li at 2.23 Å", "O4": "1 As at 1.68 Å, 1 Ti at 1.99 Å and 1 Li at 2.02 Å"}, "shortest_distances_of_other_pairs_Å": {"Li–Ti": 2.91, "Li–Li": 3.29, "Ti–Ti": 3.77}, "lowest_mixture_of_other_formulas": [{"formula": "LiTi2(AsO4)3", "space_group": "R-3c", "share_of_atoms": 0.562, "formation_energy_eV_per_atom": -2.095, "structure_is_by_analogy": true}, {"formula": "Li3AsO4", "space_group": "Pmn2_1", "share_of_atoms": 0.25, "formation_energy_eV_per_atom": -2.087, "structure_is_from": "the Materials Project"}, {"formula": "TiO2", "space_group": "I4_1/amd", "share_of_atoms": 0.188, "formation_energy_eV_per_atom": -3.326, "structure_is_from": "the Materials Project"}], "energy_above_that_mixture_meV_per_atom": -15}, "structure": {"cell": {"a": 7.506, "b": 6.589, "c": 7.46}, "sites": [["Li", "4a", 0, 0, 0], ["Ti", "4c", 0.1641, 0.25, 0.2756], ["As", "4c", 0.3734, 0.25, 0.8694], ["O", "4c", 0.0627, 0.25, 0.5099], ["O", "4c", 0.1888, 0.25, 0.9993], ["O", "4c", 0.3845, 0.25, 0.3348], ["O", "8d", 0.126, 0.5459, 0.2352]], "relaxed_in": "r²SCAN", "before_relaxation": {"source": "a calculated one from the Materials Project", "space_group": "Pnma", "cell": {"a": 7.48, "b": 6.605, "c": 7.463}, "sites": [["Li", "4a", 0, 0, 0], ["Ti", "4c", 0.1616, 0.25, 0.2743], ["As", "4c", 0.3733, 0.25, 0.8681], ["O", "4c", 0.0641, 0.25, 0.5106], ["O", "4c", 0.1868, 0.25, 0.9979], ["O", "4c", 0.3857, 0.25, 0.3328], ["O", "8d", 0.1256, 0.5456, 0.2334]]}}, "notes_on_the_results": {"notes": ["Through its 6 O, Li shares faces with 2 Ti, edges with 2 Li, and corners with 2 Ti and 4 As. Through its 6 O, Ti shares faces with 2 Li, and corners with 2 Li, 2 Ti (Ti–O–Ti 144°) and 4 As. Through its 4 O, As shares corners with 4 Li and 4 Ti.", "The TiO₂ in the mixture lies 14 meV per atom below its usual form, which is in space group P4_2/mnm (COD 9001681).", "The relaxed crystal is itself among the listed phases, one from the Materials Project, and the Materials Project or the COD lists a sample in its space group.", "No moments survive from a start with parallel spins.", "The band gap is indirect, from the zone-boundary point k = (0, 0, 0.5) to a point near k = (0.04, 0.43, 0.04). The least direct gap lies at a point near k = (0, 0, 0.33). Here k is in the reciprocal axes of the conventional cell."]}, "run_times": {"relaxation_and_ground_state": ["The learned potential PET-MAD, first guess at the structure, which DFT may not use (32 atoms): 13 s on 4 vCPUs (AMD EPYC).", "r²SCAN single point, 2 runs (32 atoms): 11 s (120 k-points) and 12 s (36 k-points, spin-polarised) on 16 vCPUs (AMD EPYC).", "r²SCAN relaxation (32 atoms, 36 k-points, 7 steps): 13 s on 16 vCPUs (AMD EPYC).", "r²SCAN single point with band energies, 2 runs (32 atoms, 36 k-points): 9 s (bands at 55 k-points) and 12 s (bands at 18 k-points) on 16 vCPUs (AMD EPYC).", "r²SCAN single point with band energies (32 atoms, 36 k-points, bands at 7 k-points): 19 s on 4 vCPUs (AMD EPYC).", "Together these used 17 vCPU-minutes."]}}